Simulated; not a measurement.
{"formula": "TlSbO3", "space_group": "R-3", "property": "spin–orbit splittings at the band edges", "method": {"name": "r²SCAN with spin–orbit coupling", "program": "dft", "known_error": "In our tests on 11 semiconductors with no atom heavier than tellurium, r²SCAN's split-off energies were typically 5% under the measured ones (in Carrier and Wei, arXiv:cond-mat/0403409), while its gaps are usually too narrow, and its spin splittings have had only one test against measurement (Sakano et al., arXiv:1205.3005)."}, "notes": ["The bands, and so the gap, were made self-consistent with spin–orbit coupling, with no atom moved.", "The crystal has an inversion, which with time reversal keeps every level twofold, so no band's spins are split.", "Coordinates of k are in the reciprocal axes of the conventional cell.", "The remaining notes are on the crystal's structure and ground state.", "The gap in r²SCAN+rVV10 is typically 20 to 30% too narrow, by our tests."], "values": {"r²SCAN_gap_without_the_coupling_eV": 2.79, "r²SCAN_gap_with_the_coupling_eV": 2.71, "valence_top_at": "Γ", "conduction_bottom_at": "near k = (0.15, 0, 1.4)", "valence_spin_splitting_meV": 0, "valence_spin_splitting_coefficient_α_eV_Å": 0, "conduction_spin_splitting_meV": 0, "conduction_spin_splitting_coefficient_α_eV_Å": 0}, "structure": {"cell": {"a": 5.322, "c": 21.064}, "sites": [["Tl", "6c", 0, 0, 0.1248], ["Sb", "6c", 0, 0, 0.3335], ["O", "18f", -0.0001, 0.381, 0.0526]], "relaxed_in": "r²SCAN+rVV10", "starting_structure": "a calculated one from the Materials Project"}, "ground_state": {"method": "r²SCAN+rVV10", "program": "dft", "energy_above_hull_meV_per_atom": 0, "magnetic_order": "none"}, "notes_on_the_results": {"notes": ["Without the coupling, neither edge is a threefold level that lies clear of the other bands, so no split-off energy is given."]}, "run_times": {"this_property": ["r²SCAN single point, 2 runs (10 atoms): 6 s (81 k-points) and 9 s (245 k-points) on 4 vCPUs (AMD EPYC).", "r²SCAN single point with band energies, 2 runs (10 atoms, 81 k-points): 7 s (bands at 18 k-points) and 10 s (bands at 69 k-points) on 4 vCPUs (AMD EPYC).", "r²SCAN+SOC single point with band energies (10 atoms, 81 k-points, with a search for the band edges over many further k-points): 11 s on 16 vCPUs (AMD EPYC).", "Together these used 5.1 vCPU-minutes."]}}